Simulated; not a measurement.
{"formula": "Zr2VAl", "space_group": "P4/mmm", "property": "relaxed structure and formation energy", "method": {"name": "r²SCAN", "program": "dft", "known_error": "On magnetic metals in our tests, it missed measured formation enthalpies by 0.08 eV per atom and volumes by 2% on average. Its competing phases and elements may have used any of our builds. Put on one zero, their energies agreed within 0.13 meV per atom in nine of ten, but about one magnetic run in fifty ended in another state."}, "notes": ["A learned potential took the relaxation's first steps, and DFT finished it. No distortion of lower symmetry was looked for, except any that an order of spins or orbitals brings, so the crystal may be unstable against one.", "The hull is built from a list of measured and predicted phases of these elements, in the same method. Most of those were relaxed by a learned potential and then loosely by DFT, which in a few left the potential's cell as it was.", "In our tests the cohesive energies of 22 transition metals missed by 0.4 eV per atom on average, and a compound carries its elements' errors in proportion.", "The states at the Fermi level are averaged over about 0.1 eV.", "The formation energy is relative to ω-Zr (lower in r²SCAN than its usual form), bcc V and fcc Al.", "Our list of phases has no other structure of this formula, so none was compared.", "r²SCAN can give a metal moments that are too large, or that the real one lacks, and can choose the wrong order."], "values": {"formation_energy_eV_per_atom": -0.252, "energy_above_hull_meV_per_atom": 51, "cohesive_energy_eV_per_atom": 5.16, "band_gap_eV": 0.0, "states_at_fermi_level_per_eV_per_atom": 0.6, "unenhanced_sommerfeld_coefficient_mJ_per_K2_per_mol_of_atoms": 1.4, "density_g_per_cm3": 5.62, "volume_Å3_per_atom": 19.24, "magnetic_order": "ferromagnetic", "kind_of_order_is_decided_in_this_method": true, "net_moment_μB_per_formula_unit": 1.89, "dimensions_of_bonding": 3, "is_polar": false, "nearest_neighbours_Å": {"Zr–V": 2.9, "Zr–Al": 2.95}, "neighbours": {"Zr": "4 V at 2.90 Å, 4 Al at 2.95 Å and 6 Zr (1 at 3.18, 1 at 3.33 and 4 at 3.44 Å)", "V": "8 Zr at 2.90 Å and 2 Al at 3.25 Å", "Al": "8 Zr at 2.95 Å and 2 V at 3.25 Å"}, "shortest_distances_of_other_pairs_Å": {"V–V": 3.44, "Al–Al": 3.44}, "lowest_mixture_of_other_formulas": [{"formula": "Zr3Al", "space_group": "Pm-3m", "share_of_atoms": 0.4, "formation_energy_eV_per_atom": -0.309, "structure_is_from": "the Materials Project"}, {"formula": "Zr4Al3", "space_group": "P6/mmm", "share_of_atoms": 0.35, "formation_energy_eV_per_atom": -0.512, "structure_is_from": "the Materials Project"}, {"formula": "V", "share_of_atoms": 0.25}], "energy_above_that_mixture_meV_per_atom": 51}, "structure": {"cell": {"a": 3.439, "c": 6.509}, "sites": [["Zr", "2g", 0, 0, 0.2441], ["V", "1c", 0.5, 0.5, 0], ["Al", "1d", 0.5, 0.5, 0.5]], "relaxed_in": "r²SCAN", "before_relaxation": {"source": "a calculated one from the Alexandria database", "space_group": "P4/mmm", "cell": {"a": 3.453, "c": 6.391}, "sites": [["Zr", "2g", 0, 0, 0.2412], ["V", "1c", 0.5, 0.5, 0], ["Al", "1d", 0.5, 0.5, 0.5]]}}, "run_times": {"relaxation_and_ground_state": ["The learned potential PET-OMat, first guess at the structure, which DFT may not use (4 atoms): 8 s on 4 vCPUs (AMD EPYC).", "r²SCAN single point, 9 runs: from 8 s (4 atoms, 576 k-points, light settings) to 33 s (8 atoms, 288 k-points, spin-polarised, light settings) on 4 vCPUs, summing to 2.5 min.", "r²SCAN single point, 3 runs (spin-polarised): from 11 s (8 atoms, 1,568 k-points) to 42 s (16 atoms, 784 k-points) on 16 vCPUs, summing to 80 s.", "r²SCAN relaxation (4 atoms, 486 k-points, spin-polarised, 5 steps): 18 s on 4 vCPUs (Intel Xeon).", "r²SCAN relaxation, 5 runs (spin-polarised): from 10 s (4 atoms, 2,744 k-points, 4 steps) to 44 s (8 atoms, 1,568 k-points, 5 steps) on 16 vCPUs, summing to 1.7 min.", "r²SCAN single point with band energies (4 atoms, 3,136 k-points, bands at 270 k-points, spin-polarised): 9 s on 16 vCPUs (AMD EPYC).", "Together these used 62 vCPU-minutes."]}}